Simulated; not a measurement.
{"formula": "GaAl4P5", "space_group": "Imm2", "property": "Seebeck coefficient against doping and temperature", "of": {"carriers": "electrons"}, "method": {"name": "Boltzmann equation at a constant relaxation time, on HSE06's bands with spin–orbit coupling, as our own script fitted them to its levels and r²SCAN's", "program": "The DFT code and BoltzTraP2 26.3.1", "known_error": "In our only tests with gaps over 1 eV in r²SCAN, on three oxides and TiCoSb, whose gaps reach 2.2 eV, it fell short of all 14 measured coefficients, typically by a third. Our checks add no k-points between the lines that a note describes, so a value can occasionally be off by several times what they show, above all where many bands cross near an edge, as in a supercell."}, "notes": ["Each mass is that of one parabolic band with as many electrons and the same conductivity or Seebeck coefficient.", "The values without an axis are for grains of all orientations side by side.", "While one sign of carrier conducts, the coefficient depends on how the relaxation time changes with energy, and not on its length. The second set of values has scattering in proportion to the density of states, which in doped crystals missed measurements by more, nearly always falling short, and sometimes had the wrong sign.", "The highest power factor is sought among the dopings of 10¹⁷ to 10²¹ per cm³ that give the coefficient the carriers' own sign, and leave the Fermi level within 0.5 eV of the gap.", "Doping only moves the Fermi level in the static crystal's bands, which is crude at 10²¹ per cm³. Phonon drag and polarons are left out, and whether the crystal can be so doped or so heated isn't calculated.", "The remaining notes are on the crystal's structure and ground state.", "The gap in r²SCAN is typically 20 to 30% too narrow, by our tests."], "structure": {"cell": {"a": 3.873, "b": 19.354, "c": 5.471}, "sites": [["Ga", "2a", 0, 0, 0], ["Al", "4d", 0, 0.1998, 0.0002], ["Al", "4d", 0, 0.4002, 0], ["P", "2b", 0, 0.5, 0.7497], ["P", "4d", 0, 0.0999, 0.7497], ["P", "4d", 0, 0.3, 0.7502]], "relaxed_in": "r²SCAN", "starting_structure": "a guess, made by putting other elements into another crystal's structure, and relaxing or resizing it with learned potentials"}, "values": {"net_doping_per_cm3": [1e+18, 1e+19, 1e+20, 1e+21], "seebeck_coefficient_microvolt_per_K": {"300 K": [-461, -267, -101, -30], "600 K": [-553, -356, -172, -59], "900 K": [-611, -414, -224, -86]}, "seebeck_coefficient_with_scattering_by_density_of_states_microvolt_per_K": {"300 K": [-413, -221, -67, -12], "600 K": [-501, -304, -124, -26], "900 K": [-553, -356, -168, -41]}, "seebeck_coefficient_by_axis_microvolt_per_K": {"a": {"300 K": [-460, -266, -102, -29], "600 K": [-554, -358, -174, -60], "900 K": [-613, -416, -226, -88]}, "b": {"300 K": [-460, -266, -98, -30], "600 K": [-549, -352, -168, -60], "900 K": [-607, -410, -221, -85]}, "c": {"300 K": [-463, -268, -102, -29], "600 K": [-555, -358, -174, -57], "900 K": [-613, -415, -226, -84]}}, "conductivity_over_relaxation_time_1e18_per_ohm_m_s": {"300 K": [0.083, 0.83, 7.9, 62], "600 K": [0.078, 0.77, 7.4, 62], "900 K": [0.073, 0.73, 7.1, 61]}, "conductivity_over_relaxation_time_by_axis_1e18_per_ohm_m_s": {"a": {"300 K": [0.083, 0.83, 7.9, 64], "600 K": [0.078, 0.78, 7.5, 64], "900 K": [0.074, 0.74, 7.2, 63]}, "b": {"300 K": [0.084, 0.83, 7.9, 59], "600 K": [0.077, 0.76, 7.2, 58], "900 K": [0.071, 0.71, 6.8, 57]}, "c": {"300 K": [0.082, 0.82, 7.9, 65], "600 K": [0.078, 0.78, 7.5, 64], "900 K": [0.074, 0.74, 7.2, 63]}}, "fermi_level_above_the_conduction_band_bottom_eV": {"300 K": [-0.07, -0.01, 0.09, 0.39], "600 K": [-0.2, -0.08, 0.07, 0.39], "900 K": [-0.36, -0.17, 0.03, 0.37]}, "conductivity_mass_in_electron_masses": {"300 K": [0.34, 0.34, 0.36, 0.45], "600 K": [0.36, 0.36, 0.38, 0.45], "900 K": [0.39, 0.39, 0.4, 0.46]}, "seebeck_mass_in_electron_masses": {"300 K": [0.78, 0.78, 0.78, 0.99], "600 K": [0.79, 0.79, 0.81, 1.0], "900 K": [0.83, 0.83, 0.85, 1.0]}, "highest_power_factor_over_relaxation_time_1e10_W_per_m_K2_s": {"300 K": 8.4, "600 K": 23, "900 K": 45}, "doping_at_that_power_factor_per_cm3": {"300 K": 5e+19, "600 K": 2e+20, "900 K": 6e+20}, "seebeck_coefficient_at_that_power_factor_microvolt_per_K": {"300 K": -139, "600 K": -127, "900 K": -106}, "gap_of_these_bands_eV": 2.25}, "ground_state": {"method": "r²SCAN", "program": "dft", "energy_above_hull_meV_per_atom": 2, "magnetic_order": "none"}, "notes_on_the_results": {"notes": ["The bands are r²SCAN's, corrected by a fit to HSE06's own levels at 57 k-points. Near the edges the fit misses a point that is left out of it by about 1 meV, on average.", "The bands have a gap of 2.25 eV, against a gap of 1.89 eV in r²SCAN with spin–orbit coupling.", "Within 0.3 eV of their bottom, the conduction bands have minima at the zone-boundary point k = (0, 1, 0) (one valley) and at the zone-boundary point k = (0.5, 0.5, 0) (2 valleys). Here k is in the reciprocal axes of the conventional cell. Valleys with a barrier of under 15 meV between them count as one. Where two bands cross, the interpolation can make the crossing look like a valley.", "The sums count the calculated bands' states within 1.2 eV of the band edges, with BoltzTraP2's limit on the Fermi function's argument (fd._FD_XMAX) set to 60. For the second set, our script finds the mean squared velocity at each energy in bins of 0.005 meV, on up to eight randomly shifted k-meshes.", "BoltzTraP2 interpolated the bands from 818 k-points that symmetry leaves distinct, and misses further points near the edges by about 1 meV. The crystal's lattice planes lie up to 9.7 Å apart, so each k-point near a band edge was put on a line of 16 across the zone, at right angles to those planes. As a check, the sums were repeated with lines of half as many, and with a Fourier series that is smoother from one line to the next, each time with other random shifts. That changes the given tables of Seebeck coefficients and conductivities by 3% or less, with a coefficient's size taken as at least 86 μV/K and at most 500."]}, "run_times": {"this_property": ["r²SCAN+SOC single point with band energies, 7 runs (10 atoms, 48 k-points): from 7 s (bands at 9 k-points) to 2.8 min (bands at 199 k-points) on 16 vCPUs, summing to 7.3 min.", "r²SCAN+SOC single point with band energies (10 atoms, 48 k-points, bands at 5 k-points): 18 s on 4 vCPUs (AMD EPYC).", "Gaussian-process model of a hybrid's correction to the bands, 3 runs: 2 to 3 s each on 4 vCPUs (Intel Xeon), summing to 8 s.", "HSE06+SOC single point with band energies, 2 runs (10 atoms, 25 k-points, light settings): 3.3 min (bands at 20 k-points) and 3.5 min (bands at 28 k-points) on 16 vCPUs (AMD EPYC).", "BoltzTraP2, band interpolation and Boltzmann transport, 3 runs (10 atoms, 20 bands): from 69 s to 98 s (both of those: 818 irreducible k-points) on 4 vCPUs (AMD EPYC), summing to 4.3 min.", "BoltzTraP2, band interpolation and search for valleys (10 atoms, 20 bands, 427 irreducible k-points): 36 s on 4 vCPUs (AMD EPYC).", "Together these used 4.1 vCPU-hours."]}}